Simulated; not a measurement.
{"formula": "MgNb2O6", "space_group": "P4_2/mnm", "property": "electronic permittivity and Born charges", "method": {"name": "HSE06 perturbation theory, with the ions held, on the structure from r²SCAN", "program": "dft", "known_error": "In our tests of HSE06 on 19 crystals without moments, the electronic permittivity was typically 2% from the measured one, and at worst 35% too low."}, "notes": ["The indices and the reflectance, at normal incidence, hold well below the gap and above the vibrations, and the polarisability is by Clausius and Mossotti's relation. A single permittivity is a mean over directions, and the single index and the reflectance follow from the mean electronic permittivity. The principal indices are listed lowest first, and the birefringence is their spread.", "Tensors have x along a and y in the plane of a and b, and a Born tensor is that of the atom at its site's listed position, with a row for each direction of the field. An element's sites are numbered in the structure's order.", "The remaining notes are on the crystal's structure and ground state.", "The gap in r²SCAN is typically 20 to 30% too narrow, by our tests."], "caution": "Some of these results are doubtful; see the notes after them.", "structure": {"cell": {"a": 4.728, "c": 9.184}, "sites": [["Mg", "2a", 0, 0, 0], ["Nb", "4e", 0, 0, 0.3322], ["O", "4f", 0.3107, 0.3107, 0], ["O", "8j", 0.298, 0.298, 0.3247]], "relaxed_in": "r²SCAN", "starting_structure": "a guess, made by putting other elements into another crystal's structure, and relaxing or resizing it with learned potentials"}, "values": {"electronic_permittivity": 4.94, "refractive_index": 2.22, "principal_refractive_indices": [2.189, 2.189, 2.287], "birefringence": 0.098, "reflectance_below_the_gap": 0.144, "electronic_polarisability_Å3_per_formula_unit": 13.9, "electronic_permittivity_tensor": [[4.79, 0, 0], [0, 4.79, 0], [0, 0, 5.23]], "born_charges_e": [{"site": "Mg", "mean": 2.39, "tensor": [[2.34, 0.27, 0], [0.27, 2.34, 0], [0, 0, 2.51]]}, {"site": "Nb", "mean": 7.52, "tensor": [[7.2, 0.83, 0], [0.83, 7.2, 0], [0, 0, 8.16]]}, {"site": "O1", "mean": -2.69, "tensor": [[-1.85, -0.57, 0], [-0.57, -1.85, 0], [0, 0, -4.37]]}, {"site": "O2", "mean": -3.01, "tensor": [[-3.26, -1.91, 1.07], [-1.91, -3.26, 1.07], [0.92, 0.92, -2.52]]}]}, "ground_state": {"method": "r²SCAN", "program": "dft", "energy_above_hull_meV_per_atom": 36, "magnetic_order": "none"}, "notes_on_the_results": {"notes": ["The structure's stability wasn't tested in HSE06. In r²SCAN a vibration at Γ is imaginary, at 110i cm⁻¹.", "The remaining notes are on the crystal's structure and ground state.", "The crystal lies 36 meV per atom above another structure of this formula, a measured one (COD 9012222) in space group Pbcn."]}, "run_times": {"this_property": ["HSE06 single point (18 atoms, 32 k-points): 14 s on 16 vCPUs (AMD EPYC).", "HSE06 DFPT permittivity and Born charges with their ground state (18 atoms, 32 k-points): 3.5 min on 16 vCPUs (AMD EPYC).", "Together these used 59 vCPU-minutes."]}}